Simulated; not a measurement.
{"formula": "MgCu5Au6", "space_group": "Immm", "property": "Mössbauer parameters", "of": {"nucleus": "197Au"}, "method": {"name": "r²SCAN", "program": "dft", "known_error": "Those of linear gold(I) were 11 to 38% too small, and those of square-planar gold(III) up to 1.9 mm/s off, most of all where the measured one is near zero."}, "notes": ["Spin–orbit coupling is left out, which can move the gradients at and beside Au. In our tests it moved some heavy elements' by next to nothing, and Bi's in Bi₂Se₃ by over half.", "Where the asymmetry is near 1, the signs and Vzz's axis say little."], "caution": "Some of these results are doubtful; see the notes after them.", "structure": {"cell": {"a": 4.147, "b": 6.939, "c": 12.446}, "sites": [["Mg", "2a", 0, 0, 0], ["Cu", "2d", 0.5, 0, 0.5], ["Cu", "4i", 0, 0, 0.3292], ["Cu", "4j", 0.5, 0, 0.1629], ["Au", "4h", 0, 0.2381, 0.5], ["Au", "8l", 0, 0.256, 0.1684]], "relaxed_in": "r²SCAN", "starting_structure": "a calculated one from the Alexandria database"}, "values": {"sites": {"Au1": {"isomer_shift_mm_per_s": null, "quadrupole_splitting_mm_per_s": -0.81, "Vzz_1e21_V_per_m2": -6.93, "asymmetry": 0.82, "Vzz_axis": "along c"}, "Au2": {"isomer_shift_mm_per_s": null, "quadrupole_splitting_mm_per_s": 0.81, "Vzz_1e21_V_per_m2": 7.52, "asymmetry": 0.25, "Vzz_axis": "at 55° to its shortest bond (to Cu)"}}}, "ground_state": {"method": "r²SCAN", "program": "dft", "energy_above_hull_meV_per_atom": 20, "magnetic_order": "none"}, "notes_on_the_results": {"notes": ["The parameters are for atoms at rest. Velocities are for the γ ray of 77.3 keV. The splitting has the sign of eQVzz, for the ground level's tabulated quadrupole moment Q of +547 mb (Stone, IAEA, INDC(NDS)-0833, 2021). A site's number counts its element's sites in the structure's order.", "At Au1 the isomer shift comes out as +2.18 mm/s.", "At Au1, a coarser mesh of k-points changes the quadrupole splitting by 0.09 mm/s.", "At Au2 the isomer shift comes out as +1.82 mm/s.", "At Au2, a coarser mesh of k-points changes the quadrupole splitting by 0.06 mm/s.", "By Löwdin's projections in the DFT code, Au1's d orbitals hold 9.78 electrons, and dxy + dx²−y² − (dxz + dyz)/2 − dz² is +0.01, with z along the axis of Vzz; Au2's d orbitals hold 9.77 electrons, and dxy + dx²−y² − (dxz + dyz)/2 − dz² is −0.01, with z along the axis of Vzz. These counts move charge from anions to cations, so they compare only between sites with like neighbours, and to about 0.03 electron. A positive imbalance makes Vzz more positive, but uneven p orbitals, which aren't counted, often outweigh it.", "The isomer shift is against a source in Pt, from the density at the nucleus by a straight line that is fitted to the measured shifts of 12 sites. It misses those by nearly a fifth of their range, so the shift isn't given as a value."]}, "run_times": {"this_property": ["r²SCAN single point with electric field gradients (12 atoms, 1,080 k-points): 3.1 min on 4 vCPUs (Intel Xeon).", "r²SCAN single point with electric field gradients on a coarser k-mesh as a check (12 atoms, 480 k-points): 93 s on 4 vCPUs (Intel Xeon).", "r²SCAN single point (12 atoms, 480 k-points): 84 s on 4 vCPUs (Intel Xeon).", "Together these used 24 vCPU-minutes."]}}